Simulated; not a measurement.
{"formula": "Li2BiPuS4", "space_group": "P2/m", "property": "effective masses", "method": {"name": "r²SCAN without spin–orbit coupling or phonons, as the bare bands' conductivity masses, averaged over each edge's carriers at 300 K", "program": "The DFT code and BoltzTraP2 26.3.1"}, "notes": ["A carrier's mass is the harmonic mean over directions.", "The distance to the next band is the least at one k-point, among the states within 0.1 eV of the edge.", "The moments are held in their order, which a real crystal may have lost at 300 K. Another order, even of nearly the same energy, can halve or double a heavy mass.", "In reality an actinide's 5f bands are much changed by spin–orbit coupling and by correlation, which are left out, so the figures for any edge that is made of them are only a rough guide.", "The remaining notes are on the crystal's structure and ground state.", "A partly filled 5f shell has several states in r²SCAN, and a calculation can end in one that is up to 0.1 eV per atom above the lowest, with another gap and another ranking of the magnetic orders.", "r²SCAN puts the filled 5f levels of plutonium too high and the empty ones too low, so the real gap may be much wider than r²SCAN's.", "The ground state's two gaps alone don't show whether spin–orbit coupling has inverted the bands.", "With spin–orbit coupling a gap in r²SCAN is usually too narrow, unless the bands are inverted, so it needn't be nearer the real one than the gap without.", "r²SCAN can choose the wrong magnetic order, or give one to a crystal that really has none."], "caution": "Some of these results are doubtful; see the notes after them.", "structure": {"cell": {"a": 6.657, "b": 4.007, "c": 6.919, "beta": 110.63}, "sites": [["Li", "1a", 0, 0, 0], ["Li", "1f", 0, 0.5, 0.5], ["Bi", "1e", 0.5, 0.5, 0], ["Pu", "1g", 0.5, 0, 0.5], ["S", "2m", 0.2416, 0, 0.7438], ["S", "2n", 0.2447, 0.5, 0.2497]], "relaxed_in": "r²SCAN", "starting_structure": "a calculated one from the Alexandria database"}, "values": {"electron_mass_mₑ": 16, "electron_masses_by_direction_mₑ": {"at 5° from [101]": 9.2, "along b": 16, "at 8° from [10−1]": 46}, "electron_density_of_states_mass_mₑ": 19, "effective_density_of_conduction_states_at_300_K_per_cm3": 2e+21, "distance_to_the_next_conduction_band_of_its_spin_eV": 0.0, "hole_mass_mₑ": 30, "hole_masses_by_direction_mₑ": {"at 14° from c": 18, "along b": 45, "at 14° from the normal to the bc plane": 50}, "hole_density_of_states_mass_mₑ": 11, "effective_density_of_valence_states_at_300_K_per_cm3": 8.9e+20, "distance_to_the_next_valence_band_of_its_spin_eV": 0.0}, "ground_state": {"method": "r²SCAN", "program": "dft", "energy_above_hull_meV_per_atom": 7, "magnetic_order": "antiferromagnetic"}, "notes_on_the_results": {"notes": ["Spin–orbit coupling, which is left out, takes much of r²SCAN's gap, so the real masses may be far from these, and even several times lighter.", "HSE06 puts a band edge in another valley, so the masses may differ from these.", "The gap of these bands, 1.03 eV, is well under HSE06's, 2.19, so their edges may be other states than the real ones, or have other shapes.", "The magnetic cell is twice as large as the crystal's primitive cell. That folds the bands, so the next band can be the same one, brought from another wavevector.", "The interpolation failed our checks on a uniform k-mesh of 150 points, so these masses are from one of 448, with any finer points near the band edges.", "The remaining notes are on the crystal's structure and ground state.", "The ground state's moments on plutonium are the spins alone, without the orbital moments that spin–orbit coupling brings. The real moments on plutonium, and their order, may be quite different, or they may vanish."], "on_the_method": {"known_error": "We have no test on magnets or on bands as narrow as its electrons' and holes', whose masses depend strongly on the functional, and whose real carriers often hop as small polarons."}}, "run_times": {"this_property": ["r²SCAN single point with band energies, 13 runs (16 atoms, 126 k-points, spin-polarised): from 26 s (bands at 48 k-points) to 2.0 min (bands at 320 k-points) on 16 vCPUs, summing to 14 min.", "BoltzTraP2, band interpolation and Boltzmann transport, 2 runs (16 atoms, 12 bands): 5 s (340 irreducible k-points) and 14 s (1,154 irreducible k-points) on 4 vCPUs (AMD EPYC).", "Together these used 3.9 vCPU-hours."]}}